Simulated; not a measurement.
{"formula": "NaPbInCl6", "space_group": "P-31c", "property": "effective masses", "method": {"name": "r²SCAN+rVV10 without spin–orbit coupling or phonons, as the bare bands' conductivity masses, averaged over each edge's carriers at 300 K", "program": "The DFT code and BoltzTraP2 26.3.1", "known_error": "Without spin–orbit coupling, masses in compounds of Tl, Pb, Bi, Po or At can be far off, and in our tests on two lead chalcogenides were about four times the measured ones or more."}, "notes": ["A carrier's mass is the harmonic mean over directions.", "The distance to the next band is the least at one k-point, among the states within 0.1 eV of the edge.", "Spin–orbit coupling on its heavy atoms can change the masses markedly.", "Coordinates of k are in the reciprocal axes of the conventional cell.", "The remaining notes are on the crystal's structure and ground state.", "Without spin–orbit coupling, the gap in r²SCAN+rVV10 of a halide of Tl or Pb is typically about 10% too narrow.", "With spin–orbit coupling a gap in r²SCAN+rVV10 is usually too narrow, so it needn't be nearer the real one than the gap without."], "caution": "Some of these results are doubtful; see the notes after them.", "structure": {"cell": {"a": 6.798, "c": 12.127}, "sites": [["Na", "2c", "1/3", "2/3", 0.25], ["Pb", "2b", 0, 0, 0], ["In", "2d", "2/3", "1/3", 0.25], ["Cl", "12i", 0.0232, 0.3678, 0.6302]], "relaxed_in": "r²SCAN+rVV10", "starting_structure": "a calculated one from the Alexandria database"}, "values": {"electron_mass_mₑ": 0.89, "electron_masses_by_direction_mₑ": {"in the ab plane": 0.94, "along c": 0.81}, "electron_density_of_states_mass_mₑ": 1.8, "effective_density_of_conduction_states_at_300_K_per_cm3": 6e+19, "conduction_bottom_at": "M", "distance_to_the_next_conduction_band_eV": 0.38, "hole_mass_mₑ": 1.5, "hole_masses_by_direction_mₑ": {"in the ab plane": 2.2, "along c": 0.93}, "hole_density_of_states_mass_mₑ": 2.2, "effective_density_of_valence_states_at_300_K_per_cm3": 8.3e+19, "valence_top_at": "Γ", "distance_to_the_next_valence_band_eV": 0.28}, "ground_state": {"method": "r²SCAN+rVV10", "program": "dft", "energy_above_hull_meV_per_atom": 27, "magnetic_order": "none"}, "notes_on_the_results": {"notes": ["HSE06 puts the valence top near k = (0.33, 0.33, 0.37), so the holes' masses may differ from these."]}, "run_times": {"this_property": ["r²SCAN+rVV10 single point with band energies, 5 runs (18 atoms, 32 k-points): from 8 s (bands at 24 k-points) to 54 s (bands at 320 k-points) on 16 vCPUs (Intel Xeon), summing to 3.0 min.", "BoltzTraP2, band interpolation and Boltzmann transport (18 atoms, 4 bands, 383 irreducible k-points): 3 s on 4 vCPUs (AMD EPYC).", "Together these used 47 vCPU-minutes."]}}